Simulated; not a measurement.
{"formula": "Ta3CoB7", "space_group": "Cmcm", "property": "plasma frequency and Fermi velocity", "method": {"name": "r²SCAN", "program": "The DFT code and BoltzTraP2 26.3.1", "known_error": "In our tests on 28 metals, its plasma frequencies missed the measured ones by 13% in the median and were mostly too high, most of all in the magnets Fe and FeSn, at 1.7 and 2.6 times the measured."}, "notes": ["BoltzTraP2 interpolated the bands from 1265 irreducible k-points. The sums over the Fermi surface are at 300 K, without spin–orbit coupling. The plasma frequency is Drude's, unscreened. All electrons are taken to have one mean free path λ, which isn't calculated. Correlations that make electrons heavier are left out.", "The remaining notes are on the crystal's structure and ground state.", "r²SCAN puts the magnetic metals Cr, Fe and Co too low in energy beside many of their compounds, so one that has been made can seem unstable, most of all where that element is among its competing phases."], "values": {"plasma_frequency_eV": 3.53, "rms_fermi_velocity_1e5_m_per_s": 3.52, "resistivity_times_mean_free_path_1e-16_ohm_m2": 15.2, "lowest_plasma_frequency_eV": 3.38, "highest_plasma_frequency_eV": 3.72, "resistivity_times_mean_free_path_along_best_axis_1e-16_ohm_m2": 13.6, "resistivity_times_mean_free_path_along_worst_axis_1e-16_ohm_m2": 16.4}, "structure": {"cell": {"a": 3.163, "b": 14.301, "c": 8.706}, "sites": [["Ta", "4c", 0, 0.2481, 0.25], ["Ta", "8f", 0, 0.1071, 0.5547], ["Co", "4c", 0, 0.0498, 0.25], ["B", "4c", 0, 0.4295, 0.25], ["B", "8f", 0, 0.2727, 0.5329], ["B", "8f", 0, 0.3674, 0.651], ["B", "8f", 0, 0.4858, 0.5943]], "relaxed_in": "r²SCAN", "starting_structure": "a calculated one from the Alexandria database"}, "ground_state": {"method": "r²SCAN", "program": "dft", "energy_above_hull_meV_per_atom": 79, "magnetic_order": "none"}, "notes_on_the_results": {"notes": ["The plasma frequency is 3.72 eV along a, 3.50 along c and 3.38 along b, with a root mean square of 3.53. On their own k-mesh, these sums have 0.34 states per eV and atom at the Fermi level.", "The resistivity times λ is 13.6 × 10⁻¹⁶ Ω m² along a, 16.1 along c and 16.4 along b, with a harmonic mean of 15.2."]}, "run_times": {"this_property": ["r²SCAN single point with band energies, 7 runs (22 atoms, 240 k-points): from 11 s (bands at 96 k-points) to 40 s (bands at 1,265 k-points) on 16 vCPUs (AMD EPYC), summing to 2.4 min.", "BoltzTraP2, band interpolation and Boltzmann transport, 4 runs (22 atoms, 9 bands): from 3 s (96 irreducible k-points) to 8 s (1,265 irreducible k-points) on 4 vCPUs (AMD EPYC), summing to 18 s.", "Together these used 39 vCPU-minutes."]}}